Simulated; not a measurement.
{"formula": "Cs3Pr2PmS6", "space_group": "C2/m", "property": "point defect", "of": {"defect": "F on S's site", "site": ["S", "4i", 0.2336, 0, 0.6893]}, "method": {"name": "HSE06 supercell at one k-point, with the atoms held where r²SCAN+rVV10 left them after a search in PBEsol, and corrected for its size", "program": "VASP 6.6.1, with our DFT code for the band gap and the permittivities, and pydefect 0.10.1 for the correction"}, "notes": ["Charges from +1 to −1 were calculated, in a supercell of 48 atoms whose images lie 11.9 Å apart. There, at one mean-value k-point, away from Γ, VASP relaxed eleven defect structures with PBEsol, and then, with r²SCAN+rVV10, the best at each charge that the defect held. A relaxation stops, often at its first step in the second functional, once it is predicted to gain under 4 meV more in the first or 8 meV in the second, and that gain is counted. One that runs out of steps may have up to 50 meV left. The size correction (after Kumagai and Oba) uses a static permittivity of 8.7 to 14.4 by axis. Of two sites it is on the one that is lowest at a charge of +1, by 0.00 eV in PBEsol. Its other charges were started only there, and on another site its levels may differ.", "Only the nearest neighbours are listed, so longer bonds may be left out.", "The remaining notes are on the crystal's structure and ground state.", "Pr and Pm are calculated as trivalent, with their 4f electrons held in the core, so those moments and levels are left out. Their PAW files are pslibrary's, regenerated with an added f projector that was set by agreement with VASP.", "The gap in r²SCAN+rVV10 is usually too narrow, but the 4f levels that are left out, above all Pr's and Tb's, can really lie inside a wide gap, and make the real one narrower still."], "caution": "Some of these results are doubtful; see the notes after them.", "structure": {"cell": {"a": 7.309, "b": 12.66, "c": 8.42, "beta": 106.81}, "sites": [["Cs", "2a", 0, 0, 0], ["Cs", "4g", 0, 0.3327, 0], ["Pr", "4h", 0, 0.1667, 0.5], ["Pm", "2d", 0, 0.5, 0.5], ["S", "4i", 0.2336, 0, 0.6893], ["S", "8j", 0.2278, 0.3352, 0.6891]], "relaxed_in": "r²SCAN+rVV10", "starting_structure": "a calculated one from the Alexandria database"}, "values": {"host_band_gap_eV": 3.0, "stable_charges": [1, 0], "transition_levels": [{"charges": "+1/0", "above_valence_band_eV": 2.96, "below_conduction_band_eV": 0.04, "kind": "shallow donor"}]}, "ground_state": {"method": "r²SCAN+rVV10", "program": "our DFT code", "energy_above_hull_meV_per_atom": 3, "magnetic_order_without_4f_moments": "none"}, "notes_on_the_results": {"notes": ["VASP then ran HSE06 on two of the defect's structures and on the perfect cell, with the atoms held. Those are the states that were stable in r²SCAN or might become so, and the hybrid hasn't tested any other charge. The valence-band top is the perfect cell's highest level, moved by r²SCAN's step from its k-point to the true top, and the gap of 3.0 eV is HSE06's by our DFT code. The 4f electrons of Pr and Pm are held in the core, so any band edge, level or trapping that they would bring is left out.", "As the Fermi level rises through the gap, the defect's charge goes from +1 to 0. (+1/0) is shallow: no deeper state of its electron was found, and a hydrogen-like model with a calculated band mass of 0.5 free-electron masses binds it by roughly 0.045 eV. No negative state was found to be stable in the gap.", "Counting from the valence-band top, the study from r²SCAN+rVV10's energies, in the same gap, has (+1/0) shallow, about 0.045 eV from the conduction-band bottom by a hydrogen-like model.", "At a charge of +1, it has 2 Pr at 2.58 Å and 1 Pm at 2.59 Å, where S had 1 Pm at 2.85 Å, 2 Pr at 2.89 Å and 3 Cs at 3.50 Å (of which 3 Cs are now 4.05 to 4.07 Å away), and lies 0.7 Å off the site.", "In HSE06 some of the charge is in a band at a charge of 0, so that state is left out.", "At a charge of −1 the extra electrons spread widely from each of the search's usual starting structures that settled in PBEsol, whose conduction band lies too low. So four distorted starting structures were relaxed again at a k-point where that band lies 0.32 eV higher. None gave a settled structure with those electrons localised in the gap. A DX centre isn't ruled out.", "These further numbers aren't settled. A state at a charge of 0 isn't counted, since some of the charge is in a band. If it is counted, then by HSE06's own states, at +1 and 0, (+1/0) lies 0.00 eV inside the conduction band. The energy of so spread an electron depends on the cell. At its one k-point, the perfect crystal's lowest empty level lies 0.21 eV above the conduction-band bottom, and the electron gains up to 0.09 eV by exchange with itself.", "A shallow level's depth isn't the hybrid's own, since the model takes its mass and permittivity from the study in r²SCAN. HSE06 often makes so wide a gap too narrow, by a few tenths of an eV or, in the widest, by over 2 eV, so levels may lie further from one edge or both than is given, and one just inside the true gap may be missed."], "on_the_method": {"known_error": "Twenty donors' levels were 0.13 eV from measured ones on average, but the eight deeper than 0.1 eV were 0.3 off and the worst 1.2."}}, "run_times": {"this_property": ["Our DFT code, r²SCAN single point, 2 runs (12 atoms): 15 s (30 k-points) and 28 s (100 k-points) on 4 vCPUs (Intel Xeon).", "Our DFT code, r²SCAN single point with band energies, 2 runs (12 atoms, 30 k-points): 12 s (bands at 77 k-points) and 14 s (bands at 51 k-points) on 16 vCPUs (Intel Xeon).", "Our DFT code, r²SCAN single point with band energies, 2 runs (12 atoms): 18 s (48 k-points, bands at 4 k-points) and 29 s (30 k-points, bands at 36 k-points) on 4 vCPUs (Intel Xeon).", "Our DFT code, HSE06 single point with band energies (12 atoms, 30 k-points, bands at 5 k-points): 2.4 min on 16 vCPUs (AMD EPYC).", "Our DFT code, r²SCAN DFPT Γ-point phonons, permittivity and Born charges with their ground state (12 atoms, 45 k-points, 288-point k-mesh for the field's response in a reduced basis, 336-point k-mesh for the sum of the electric susceptibility): 4.1 min on 16 vCPUs (AMD EPYC).", "pydefect, finite-size charge corrections, 11 runs: 1 to 2 s each on 4 vCPUs (AMD EPYC), summing to 14 s.", "Its runs, timed or not, include those on the perfect crystal, and the semilocal search for the defect's structures."]}}